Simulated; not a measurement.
{"formula": "Mg5Sn6", "space_group": "Immm", "property": "orbital make-up of the electronic states", "method": {"name": "r²SCAN, with Löwdin's projections of the states", "program": "our DFT code", "known_error": "In our tests on 61 crystals, our DFT code and VASP agreed within 0.05 eV on a centre and 1 point on a share nine times in ten, but another choice of orbitals often changes a share by 10 to 60% of itself, and typically moves a centre by 0.1 eV, or by 0.3 for an early metal's d and 0.7 for a metal's p."}, "notes": ["Our DFT code projects the states on free atoms' orbitals, made orthogonal by Löwdin's method, and our own script averages over energy, so counts and shares are approximate.", "A shell's centre is the mean energy of the middle 80% of its filled states, over all its element's atoms, and its marks are the means around their 10% and 90% points. Its count includes its share of the bonds, so a formally empty shell has one too.", "Energies are from the Fermi level, and states are counted down to −17 eV. A shell may have gaps between its marks, so its centre is a mean and needn't be a level. Weight in a distant band can pull a mark far out, and the centre too.", "Densities of states are of both spins, and are converged to about 5%, except beside narrow peaks and in dips. Those at the Fermi level are averaged over about 0.1 eV, so beside a steep edge they take in its tail.", "The rest of the states lies in shells that aren't named, such as most elements' outer s, or in no orbital, as between the atoms. Most metals' empty p shells aren't projected on, so their neighbours' counts and shares take in part of that weight.", "These states are calculated without spin–orbit coupling, which would split Sn 5p.", "The remaining notes are on the crystal's structure and ground state.", "r²SCAN puts grey tin, the reference for Sn, about 0.1 eV per atom too far below white tin, the metal (against the real difference in Mehl et al., arXiv:2010.07168). So a metal's formation energy can be about 0.1 eV too high for each Sn atom, as our fit to measured intermetallics also finds, with a wide scatter. That changes its energy above the hull only where elemental Sn is a competing phase."], "caution": "The crystal's structure or ground state is in some doubt; see the notes after the results.", "structure": {"cell": {"a": 5.051, "b": 6.928, "c": 15.48}, "sites": [["Mg", "2a", 0, 0, 0], ["Mg", "4i", 0, 0, 0.3179], ["Mg", "4j", 0.5, 0, 0.1664], ["Sn", "4h", 0, 0.2254, 0.5], ["Sn", "8l", 0, 0.261, 0.1551]], "relaxed_in": "r²SCAN", "starting_structure": "a calculated one from the Alexandria database"}, "values": {"filled_shells": {"Sn 5s": {"electrons_per_atom": 1.8, "centre_eV": -7.11, "lower_mark_eV": -9.5, "upper_mark_eV": -2.1}, "Sn 5p": {"electrons_per_atom": 3.1, "centre_eV": -2.95, "lower_mark_eV": -6.7, "upper_mark_eV": -0.7}}, "states_at_the_fermi_level_per_eV_per_atom": 0.38, "mean_states_per_eV_per_atom_in_ranges_from_the_fermi_level": {"−1.5 to 0 eV": 0.38, "−0.3 to 0 eV": 0.39, "0 to 0.3 eV": 0.43, "0 to 1.5 eV": 0.47}, "shares_at_the_fermi_level_percent": {"Sn 5p": 63, "Sn 5s": 10, "the rest": 28}, "states_at_the_fermi_level_per_eV_per_atom_of_its_element": {"Sn 5s": 0.068, "Sn 5p": 0.44}}, "ground_state": {"method": "r²SCAN", "program": "our DFT code", "energy_above_hull_meV_per_atom": 152, "magnetic_order": "none"}, "notes_on_the_results": {"notes": ["Within 1.5 eV of the Fermi level the density of states, per eV and atom and averaged over about 0.1 eV, is highest (0.51) at +1.40 eV. Within 1.5 eV of the Fermi level it is lowest (0.34) at −0.95 eV.", "The remaining notes are on the crystal's structure and ground state.", "The crystal's relaxation began in space group C2/m with 11 atoms in the primitive cell, and ended within 0.03 Å of the higher symmetry of space group Immm.", "Started from a learned potential's guess instead, DFT relaxes the crystal into another form, with space group Immm and 24.65 Å³ per atom, which is 31 meV per atom lower, and which the energy above the hull doesn't count."]}, "run_times": {"this_property": ["Our DFT code, r²SCAN single point with density of states (11 atoms, 8×8×8 k-mesh, 14×14×14 k-mesh for the density of states): 47 s on 16 vCPUs (AMD EPYC)."]}}